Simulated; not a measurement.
{"formula": "PbS", "space_group": "Cmcm", "property": "core-level shift in X-ray photoemission", "of": {"line": "Pb 4f", "reference": "lead, in space group 225"}, "method": {"name": "r²SCAN without spin–orbit coupling, with a core electron taken out of one atom in a supercell of 48 atoms, and the valence electrons relaxed (ΔSCF). Our own script subtracts the reference crystal's result", "program": "VASP 6.6.1, with our DFT code and pydefect 0.10.1 for a charged supercell's images", "known_error": "In our tests on 31 lines of mostly covalent crystals with a gap and no oxygen or halogen, it missed the measured shifts by 0.3 eV on average, usually too high, and by about 0.9 in diamond, AlN and ZnS, while in ionic oxides most shifts were about 1 eV too high."}, "notes": ["The hole leaves the supercell charged. The screening part includes a correction of +0.16 eV for its periodic images, with the electrons' permittivity of 9.4 to 13.9 that our DFT code gives in r²SCAN.", "Counted from the valence band's top, as the known error's measurements of such crystals are too, a shift tells as much of that top as of the atom's charge. Counted from the Fermi level, as most spectra are, the line would lie higher by up to that top's real distance from the conduction band. The top is r²SCAN's, whose error differs between kinds of state, so a small shift between two crystals with unlike tops may be the functional's.", "A positive shift is a higher binding energy than the reference's. The initial-state part is from the level's depth in the ground state, and the screening part is positive where the hole is screened less well than in the reference. Satellites, vibrations and surfaces are left out.", "The level's depth is from the crystal's own cell, and the screening part from two runs of the supercell with the same settings, with the hole and without. There the hole's atom is a species of its own, and the others may have softer PAW files.", "The reference was calculated at its measured structure.", "The remaining notes are on the crystal's structure and ground state.", "Without spin–orbit coupling, the gap in r²SCAN+rVV10 of a compound of Pb, Bi or Po can be far wider than the real one, as it is in PbTe and Bi₂Te₃.", "With spin–orbit coupling a gap in r²SCAN+rVV10 is usually too narrow, so it needn't be nearer the real one than the gap without."], "values": {"binding_energy_from_the_valence_band_top_eV": 136.93, "binding_energy_shift_eV": 0.03, "initial_state_part_eV": -0.82, "screening_part_eV": 0.86, "counted_from": "the valence band's top", "reference_counted_from": "the Fermi level"}, "structure": {"cell": {"a": 4.131, "b": 11.734, "c": 4.258}, "sites": [["Pb", "4c", 0, 0.1275, 0.25], ["S", "4c", 0, 0.3562, 0.25]], "relaxed_in": "r²SCAN+rVV10", "starting_structure": "a calculated one from the Materials Project"}, "ground_state": {"method": "r²SCAN+rVV10", "program": "our DFT code", "energy_above_hull_meV_per_atom": 19, "magnetic_order": "none"}, "notes_on_the_results": {"notes": ["The remaining notes are on the crystal's structure and ground state.", "The crystal lies 19 meV per atom above another structure of this formula, a measured one (COD 9013402) in space group Fm-3m."]}, "run_times": {"this_property": ["Our DFT code, r²SCAN DFPT permittivity and Born charges with their ground state (4 atoms, 200 k-points, 11×11×11 k-mesh for the density and further k-points of its own for the field's response): 1.7 min on 4 vCPUs (AMD EPYC).", "pydefect, image-charge correction: 1 s on 4 vCPUs (AMD EPYC).", "Its runs, timed or not, include those on its reference."]}}